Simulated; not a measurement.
{"conductor": "RhAl (CsCl type)", "boundary": "Σ17 (334)[1-10] symmetric tilt boundary", "disorientation_deg": 61.9, "series": ["The resistance of grain boundaries in RhAl (CsCl type): symmetric tilt about [1-10]", "The resistance of the Σ17 (334)[1-10] symmetric tilt boundary in cubic conductors"], "method": "Landauer transmission at zero bias between two semi-infinite perfect crystals, from plane-wave PAW DFT in our DFT code, in r²SCAN, PBEsol and LAK (the meta-GGA of Lebeda, Aschebrock and Kümmel), all on one structure. The junction's potential comes from a slab of 188 atoms, with about 15 Å or more of each crystal, k-points that span 38 Å or more, a Gaussian smearing of 0.1 eV and no search for lower electronic states. The program then solved that slab again with Fermi–Dirac occupations at 300 K, on k-points that it chose for an error of 1% in the resistance (98 inequivalent ones in r²SCAN, where the table of runs counts the first run's). Each crystal's potential comes from a bulk run of its own. The plane waves fade out smoothly around 450 eV in r²SCAN, 360 eV in PBEsol and 570 eV in LAK. The conductance per area, G, is averaged over the electrons' energies at 300 K, with the atoms at rest, and is summed over 528 inequivalent k-points in r²SCAN, which the program refined. With G₁ and G₂ the perfect crystals' ballistic conductances, the specific resistance is 1/G − (1/G₁ + 1/G₂)/2, a formula that takes the arriving electrons' directions to be randomised. 1 fΩ m² is 10⁻¹⁵ Ω m².", "structure_found_by": "The clean boundary is flat, ordered and at 0 K. 336 trials on interatomic potentials, ranked by the learned potential PET-MAD, proposed its forms, at the crystal's own composition. r²SCAN relaxed the best in a periodic bicrystal, whose boundaries are about 13 Å apart, and this is the lowest that ended soundly, or the simplest that ties with it. It was then set between two perfect crystals at r²SCAN's lattice, which were held at the offset of that bicrystal's grains, and r²SCAN relaxed the 19 Å between them again, in a slab with about 7 Å or more of each.", "tests": "On 15 ordered grain boundaries in 11 conductors, 25 Å of each crystal in the slab changed the resistance by at most 0.5%. Relaxing a region about 10 Å thicker around each of those boundaries changed its resistance by at most 2%. As a second code, SIESTA with TBtrans repeated 200 of our smaller ordered boundaries in PBEsol, on the same structures and by the same formula. Of those, 95 had a guest, and 183 were drawn at random. It gave no result on 2 more. Our DFT code's whole resistance differed from SIESTA's by a median 1.3%, and by at most 20%.", "lab_check": "We found no usable measurement of the resistance of a boundary or fault in such a compound. On elemental metals' clean boundaries this method missed its lab check, as in earlier studies, since real polycrystals resisted up to several times as much.", "doubts": ["Some of these results are doubtful; see the notes after them."], "results": {"r²SCAN": {"specific_resistance_fOhm_m2": 3.1, "conductance_per_fOhm_m2": 0.1825, "perfect_crystal's_ballistic_conductance_per_fOhm_m2": 0.421, "percent_of_channels_reflected": 56.6, "program's_estimate_of_the_k_sum's_error_in_the_conductance_percent": 0.6}, "PBEsol": {"specific_resistance_fOhm_m2": 2.92, "conductance_per_fOhm_m2": 0.1906, "perfect_crystal's_ballistic_conductance_per_fOhm_m2": 0.43, "percent_of_channels_reflected": 55.7, "program's_estimate_of_the_k_sum's_error_in_the_conductance_percent": 0.6}, "LAK": {"specific_resistance_fOhm_m2": 3.43, "conductance_per_fOhm_m2": 0.1697, "perfect_crystal's_ballistic_conductance_per_fOhm_m2": 0.406, "percent_of_channels_reflected": 58.2, "program's_estimate_of_the_k_sum's_error_in_the_conductance_percent": 0.7}}, "range_across_methods_as_percent_of_their_mean": 16.1, "resistivity_that_one_such_boundary_across_a_line_every_10_nm_would_add_uOhm_cm": {"r²SCAN": 31.0, "PBEsol": 29.2, "LAK": 34.3}, "copper_calculated_likewise": {"boundary": "Σ5 (210)[001] symmetric tilt boundary", "specific_resistance_fOhm_m2": {"r²SCAN": 0.142, "PBEsol": 0.14, "LAK": 0.146}, "this_boundary's_over_that": {"r²SCAN": 22, "PBEsol": 21, "LAK": 23}}, "the_boundary": {"about": "In r²SCAN, for the clean boundary in the periodic bicrystal. A bond joins unlike atoms within 3.22 Å. An atom is disturbed if its neighbours lie, as a root mean square, over a tenth of the shortest bond from their places in either grain.", "lattice_constants_A": [2.979, 2.979, 2.979], "energy_J_m2": 1.72, "excess_volume_A3_per_A2": 0.36, "repeat's_area_A2": 51.7, "the_boundary's_plane_is": "a glide plane", "disturbed_atoms_per_nm2": 38.7, "net_bonds_missing_per_nm2": 11.6, "shortest_distances_A": {"bicrystal": {"Al–Al": 2.63, "Al–Rh": 2.34, "Rh–Rh": 2.87}, "bulk": {"Al–Al": 2.98, "Al–Rh": 2.58, "Rh–Rh": 2.98}}}, "its_electrons": {"method": "r²SCAN", "percent_reflected_at_0.15_eV_below_the_Fermi_level_at_it_and_0.15_eV_above": [63, 56, 54], "least_and_most_Bader_charge_e": {"between_the_crystals": {"Al": [1.86, 2.17], "Rh": [-2.68, -1.59]}, "in_the_lower_crystal": {"Al": 2.15, "Rh": -2.15}}}, "structure": {"repeat_in_the_plane_A": [[4.2123, 0.0, 0.0], [0.0, 12.2808, 0.0]], "lower_crystal": {"fills_the_heights_below_A": 3.244, "vectors_A": [[4.2123, 0.0, 0.0], [0.0, 12.2808, 0.0], [-2.1061, -3.612, 0.5108]], "atoms_A": [["Rh", 0.0, 11.017, 6.053], ["Al", 0.0, 11.378, 8.607]]}, "atoms_between_A": [["Al", 0.0, 10.648, 3.507], ["Rh", 2.106, 4.512, 3.496], ["Al", 2.106, 7.047, 3.998], ["Rh", 0.0, 0.89, 4.006], ["Al", 0.0, 3.427, 4.507], ["Rh", 2.106, 9.572, 4.531], ["Al", 2.106, 12.078, 5.031], ["Rh", 0.0, 5.963, 5.017], ["Al", 0.0, 8.499, 5.571], ["Rh", 2.106, 2.334, 5.523], ["Al", 2.106, 4.876, 6.04], ["Rh", 0.0, 11.003, 6.076], ["Rh", 2.106, 7.412, 6.539], ["Al", 0.0, 1.239, 6.533], ["Rh", 0.0, 3.786, 7.039], ["Al", 2.106, 9.928, 7.153], ["Al", 0.0, 6.323, 7.569], ["Rh", 2.106, 0.152, 7.567], ["Al", 2.106, 2.709, 8.057], ["Rh", 0.0, 8.845, 8.128], ["Rh", 2.106, 5.24, 8.554], ["Al", 0.0, 11.33, 8.732], ["Rh", 0.0, 1.608, 9.019], ["Al", 2.106, 7.746, 9.077], ["Al", 0.0, 4.2, 9.615], ["Rh", 2.106, 10.273, 9.72], ["Al", 2.106, 0.485, 10.061], ["Rh", 0.0, 6.638, 10.086], ["Rh", 2.106, 3.045, 10.523], ["Al", 0.0, 9.405, 11.115], ["Al", 2.106, 5.489, 11.242], ["Rh", 0.0, 11.931, 11.34], ["Al", 0.0, 2.123, 11.398], ["Rh", 2.106, 8.025, 11.504], ["Rh", 0.0, 4.427, 12.195], ["Al", 0.0, 6.952, 12.559], ["Al", 2.106, 0.812, 12.676], ["Rh", 2.106, 10.567, 13.04], ["Rh", 0.0, 1.885, 13.73], ["Al", 2.106, 8.263, 13.837], ["Rh", 2.106, 5.79, 13.895], ["Al", 0.0, 11.629, 13.992], ["Al", 2.106, 3.265, 14.12], ["Rh", 0.0, 9.186, 14.711], ["Rh", 2.106, 0.497, 15.149], ["Al", 0.0, 6.626, 15.174], ["Rh", 0.0, 4.133, 15.515], ["Al", 2.106, 10.34, 15.619], ["Al", 0.0, 1.605, 16.158], ["Rh", 2.106, 7.748, 16.216], ["Al", 2.106, 5.19, 16.502], ["Rh", 0.0, 11.38, 16.68], ["Rh", 2.106, 2.704, 17.107], ["Al", 0.0, 8.85, 17.178], ["Rh", 0.0, 6.293, 17.667], ["Al", 2.106, 0.182, 17.666], ["Al", 0.0, 3.787, 18.082], ["Rh", 2.106, 9.926, 18.196], ["Al", 2.106, 7.379, 18.702], ["Rh", 0.0, 1.271, 18.695], ["Al", 0.0, 11.016, 19.195], ["Rh", 2.106, 4.862, 19.159], ["Al", 2.106, 2.358, 19.664], ["Rh", 0.0, 8.475, 19.711], ["Al", 0.0, 5.938, 20.204], ["Rh", 2.106, 12.104, 20.218], ["Al", 2.106, 9.567, 20.728], ["Rh", 0.0, 3.431, 20.704], ["Al", 0.0, 0.907, 21.237], ["Rh", 2.106, 7.03, 21.228], ["Al", 2.106, 4.508, 21.727], ["Rh", 0.0, 10.652, 21.738]], "upper_crystal": {"fills_the_heights_above_A": 21.991, "vectors_A": [[-4.2123, 0.0, 0.0], [0.0, -12.2808, 0.0], [2.1061, 3.612, 0.5108]], "atoms_A": [["Rh", 0.0, 1.264, 18.671], ["Al", 0.0, 0.903, 21.225]]}}, "notes_on_the_results": {"doubts": ["Few or none of the search's random starts led straight to this form, so a lower one may well exist."]}, "run_times": ["r²SCAN relaxation between two leads, in our DFT code (128 atoms): 13 s on one H200.", "r²SCAN transmission in our DFT code (188 atoms): 374 s on one H200.", "PBEsol transmission in our DFT code (188 atoms): 260 s on one H200.", "LAK transmission in our DFT code (188 atoms): 491 s on one H200."]}